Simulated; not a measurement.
{"formula": "CeGaBr", "space_group": "P-3m1", "property": "a calculation that gave no result", "of": {"calculation": "the peeling of one layer"}, "method": {"name": "the peeling of one layer, for the crystal as relaxed in r²SCAN+rVV10", "program": "The DFT code for the ground state"}, "notes": ["The remaining notes are on the crystal's structure and ground state.", "r²SCAN leaves the 4f electron of trivalent Ce at the Fermi level, which can make an insulator a metal. A partly filled 4f shell has several states in r²SCAN, and a calculation can end in one that is up to 0.1 eV per atom above the lowest.", "Beside the open 4f shell of trivalent Ce, Eu or Yb, the gap in r²SCAN+rVV10 usually opens at the 4f levels, and was 4 to 8 times too narrow in our tests on five oxides.", "r²SCAN+rVV10 can choose the wrong magnetic order, or give one to a crystal that really has none."], "caution": "The crystal's structure or ground state is in some doubt; see the notes after the results.", "structure": {"cell": {"a": 4.241, "c": 10.931}, "sites": [["Ce", "2c", 0, 0, 0.195], ["Ga", "2d", "1/3", "2/3", 0.0287], ["Br", "2d", "1/3", "2/3", 0.6386]], "relaxed_in": "r²SCAN+rVV10", "starting_structure": "a calculated one from the Open Quantum Materials Database"}, "ground_state": {"method": "r²SCAN+rVV10", "program": "dft", "energy_above_hull_meV_per_atom": 0, "magnetic_order": "antiferromagnetic", "kind_of_order_is_decided_in_this_method": false}, "notes_on_the_results": {"notes": ["One of the crystal's layers was to be taken out into vacuum, but on the k-points that this needs, the crystal's electrons seem to have settled in another state than in its relaxation.", "The remaining notes are on the crystal's structure and ground state.", "The magnetic order is undecided, since the states that were compared may fill their orbitals differently."]}, "run_times": {"this_calculation": ["r²SCAN+rVV10 single point, 2 runs (12 atoms, 160 k-points, spin-polarised): 94 s to 1.9 min each on 16 vCPUs."]}}